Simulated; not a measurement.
{"material": "amorphous SiO₂/largely crystalline HfO₂ with an oxide layer of 50% Mo and 50% Yb", "family": "dipole layers between amorphous silica and largely crystalline hafnia", "design": {"dopant": "Yb", "codopant": "Mo", "share": 50}, "added_cations_1e14_per_cm2": {"Mo": 3.63, "Yb": 3.63}, "method": "Learned potentials made this structure. NEP89 quenched the two films, and PET-MAD relaxed them, and then, with every mass set to 25 u, melted the middle of the stack at 5000 K, held it at 3200 K for 4.5 ps, cooled it to 1400 K in 9 ps and then to 100 K, and relaxed it. r²SCAN in VASP at 420 eV (PAW, Γ point, dipole correction) then relaxed it for up to 12 steps, towards 0.12 eV/Å. Atoms tagged 0 stayed where the potentials put them, and those tagged 2 moved as one body. A threshold shift is the vacuum step of a blank, which is the same stack with a layer of HfO₂, less this stack's. The learned potential is poor for open 4f shells, so it melted Lu in place of Yb, and only the DFT relaxation tells the two apart. There Yb is trivalent, with its 4f electrons held in the core, so their levels are left out of the gap. Our DFT code has no PAW file of Eu, Gd or Yb with 4f in the core, so VASP calculated these cells. The undoped ones are our DFT code's.", "check_against_measurements": "This method missed its check: for six elements, differences between mean shifts were 0.32 V off, where 0.25 was allowed and predicting no change gives 0.44. That supports a large change's direction, and not its size. The other quantities are unchecked. No measured shift was compared for Mo. No measured shift was compared for Yb.", "limits": "There is no silicon channel, gate metal or fixed charge, and the layer was put at the interface by hand. The potentials have no explicit long-range electrostatics. PET-MAD's energies favour large dipoles more than r²SCAN's do, so it probably exaggerates differences between layers. The slab's free faces can set its gap. The melt's height is fixed by an assumed volume for each oxide, which the added thickness mostly repeats.", "note": "This is one small glass. Its step scatters from glass to glass by 0.6 to 1.2 V, depending on the layer, so only the mean of many is a prediction. A state's shares are of its weight inside VASP's PAW spheres, and another division would give other shares.", "zero_of_the_shifts": "The blank only adds HfO₂ to HfO₂, which should shift nothing, yet its vacuum step lies 0.26 ± 0.05 V from that of the stack with no layer, for an unknown cause. So the zero of these shifts is unsure by about that much, and those from the blank were mostly more negative than the measured ones. This layer's mean shift is negative from the blank and positive from the stack with no layer, so the calculation doesn't show which way it moves a threshold.", "threshold_shift_of_all_cells_V": {"mean": -0.118, "standard_error": 0.078, "cells": 128, "mean_from_the_stack_with_no_layer": 0.147}, "r2SCAN": {"vacuum_step_hafnia_less_silica_eV": -2.824, "slab_gap_eV": 1.729, "highest_filled_state_shares": {"O": 0.91, "Si": 0.01, "Hf": 0.0, "Mo": 0.0, "Yb": 0.08}, "lowest_empty_state_shares": {"O": 0.22, "Si": 0.0, "Hf": 0.02, "Mo": 0.71, "Yb": 0.05}, "threshold_shift_V": 1.144, "largest_force_left_eV_per_angstrom": 0.16, "dopants": {"Mo": {"effective_coordination_number": 4.04, "oxygen_bond_angstrom": 1.811, "share_of_its_oxygens_on_Si": 0.06, "share_of_its_oxygens_on_Hf": 0.44}, "Yb": {"effective_coordination_number": 5.43, "oxygen_bond_angstrom": 2.211, "share_of_its_oxygens_on_Si": 0.3, "share_of_its_oxygens_on_Hf": 0.45}}, "Si_O_Si_bridges": 45, "oxygens_on_one_Si": 6, "O_O_bonds": 0}, "structure_from_the_learned_potentials": {"cell_angstrom": [10.5, 10.5, 30.0], "elements": "O O Si O O Si O Si Si O O O Si O O O O O O O O O O Si O O O O O Si Si O Si Si O O O O Si O O O O Si Si O Si Si Si O O Si Si O Si O O O Si O O O Si O Si O O Si O O O Si O O Hf O O O Hf O Hf O O O O O O Hf O O Hf O O O O O Hf O Hf O Hf O Hf O Hf Hf O Hf Hf Hf O Hf O O Hf O O Hf O Hf O Hf O O O O O O O O Hf Hf O Hf O O O O Hf O Hf O O O Mo Yb O O Mo O O Yb O Yb O O O Mo O O O O O O Mo Yb O O O O", "tags": "10111001000001111011110001100110010111100010001010000010110100100001101012122121121112211211112112221122221222212121212211221221111211122221121211111111111111111111111111", "positions_angstrom": [[6.84, 6.737, 11.028], [4.267, 9.809, 8.759], [2.227, 1.149, 11.816], [9.853, 3.311, 13.535], [0.724, 1.801, 11.846], [1.011, 0.326, 6.712], [6.202, 9.382, 6.839], [6.28, 9.252, 12.603], [4.406, 6.244, 7.181], [1.91, 1.123, 5.611], [3.037, 5.492, 7.572], [6.726, 3.792, 5.151], [10.164, 8.204, 6.599], [1.116, 6.413, 9.922], [6.148, 3.703, 17.131], [2.434, 10.182, 12.562], [9.181, 3.6, 11.078], [7.624, 4.59, 7.569], [2.563, 8.841, 10.378], [5.343, 2.889, 14.022], [3.219, 2.232, 12.515], [2.634, 0.919, 10.249], [8.337, 10.475, 7.83], [10.288, 6.881, 9.141], [7.386, 8.302, 8.878], [1.865, 3.957, 9.304], [7.375, 9.251, 11.344], [5.408, 3.419, 7.433], [9.9, 5.67, 8.135], [3.153, 8.822, 11.923], [6.616, 6.426, 12.624], [10.489, 1.35, 7.418], [3.357, 1.663, 6.137], [1.78, 5.057, 10.483], [8.288, 2.269, 6.498], [0.974, 4.448, 11.741], [3.241, 5.38, 11.086], [3.147, 4.629, 13.663], [7.725, 7.943, 10.411], [9.252, 4.658, 5.647], [2.946, 2.609, 7.418], [0.332, 9.541, 5.986], [4.764, 9.022, 11.958], [2.288, 4.052, 7.747], [7.985, 3.82, 6.179], [8.599, 2.178, 9.133], [7.89, 2.848, 10.401], [4.647, 9.438, 7.218], [2.774, 10.087, 9.324], [0.233, 6.815, 5.964], [1.908, 10.267, 7.936], [6.268, 4.406, 8.422], [8.918, 1.454, 7.736], [4.84, 5.424, 5.815], [3.734, 3.096, 13.795], [10.433, 8.205, 8.214], [2.839, 7.383, 12.691], [6.683, 3.848, 9.862], [7.622, 9.087, 7.493], [9.244, 7.334, 10.311], [4.16, 0.255, 6.365], [5.475, 5.844, 8.389], [10.445, 3.24, 12.037], [4.175, 7.852, 6.971], [10.364, 5.351, 6.603], [8.543, 8.26, 6.44], [1.026, 4.237, 6.746], [3.531, 5.874, 12.603], [5.088, 5.967, 12.834], [4.233, 2.712, 5.221], [7.252, 2.028, 11.592], [5.255, 3.833, 5.836], [8.088, 7.873, 20.89], [6.647, 0.749, 24.788], [6.75, 2.498, 20.748], [6.65, 4.248, 24.798], [1.396, 0.747, 24.789], [8.027, 4.137, 20.817], [2.691, 9.489, 24.42], [2.635, 2.183, 18.788], [6.989, 6.039, 20.68], [9.417, 2.496, 23.029], [5.665, 9.716, 18.935], [0.381, 7.743, 17.465], [8.047, 0.754, 21.019], [9.088, 7.748, 24.841], [6.695, 5.995, 22.837], [4.302, 4.313, 19.33], [5.554, 4.244, 21.216], [6.692, 9.498, 22.831], [1.598, 5.821, 20.769], [0.282, 0.79, 21.24], [3.259, 4.614, 17.673], [5.528, 7.824, 21.035], [6.696, 2.505, 22.835], [5.557, 5.873, 19.237], [9.464, 4.252, 19.378], [1.444, 5.993, 22.837], [2.694, 2.492, 24.422], [6.648, 7.75, 24.79], [6.877, 9.497, 20.704], [8.463, 6.008, 19.223], [7.943, 9.495, 24.415], [4.164, 9.491, 23.029], [0.03, 0.746, 23.315], [7.944, 2.494, 24.419], [5.498, 0.684, 21.125], [7.944, 5.995, 24.422], [2.692, 5.99, 24.424], [0.029, 7.745, 23.316], [3.837, 7.742, 24.847], [4.2, 0.7, 19.326], [3.842, 4.241, 24.849], [1.356, 0.594, 16.803], [5.278, 7.743, 23.319], [0.636, 7.702, 21.035], [4.166, 5.993, 23.036], [9.458, 0.763, 19.622], [1.395, 7.742, 24.792], [0.032, 4.246, 23.319], [2.796, 0.863, 20.882], [1.643, 9.63, 20.729], [9.088, 0.743, 24.84], [9.415, 9.497, 23.023], [4.094, 0.959, 17.208], [3.836, 0.737, 24.842], [1.446, 2.502, 22.835], [3.042, 6.511, 19.621], [0.259, 4.234, 21.174], [3.233, 9.268, 19.576], [4.582, 7.772, 18.945], [5.283, 4.245, 23.323], [3.258, 2.174, 15.112], [1.576, 2.477, 20.668], [5.261, 2.511, 19.334], [4.168, 2.495, 23.035], [1.442, 9.493, 22.833], [9.092, 4.244, 24.843], [5.278, 0.743, 23.317], [6.558, 7.686, 17.887], [2.112, 6.214, 17.5], [1.399, 4.245, 24.797], [9.075, 3.927, 17.374], [9.416, 5.995, 23.033], [7.546, 2.755, 17.075], [10.073, 4.236, 15.412], [7.509, 5.214, 13.118], [0.974, 5.965, 15.795], [10.133, 7.425, 15.78], [2.815, 4.115, 20.713], [8.217, 9.704, 18.886], [7.391, 3.194, 13.302], [5.778, 9.416, 16.066], [9.637, 7.82, 19.313], [6.727, 7.871, 13.394], [1.212, 3.224, 16.438], [3.555, 7.502, 17.286], [2.359, 1.934, 16.894], [8.546, 8.722, 16.36], [0.076, 2.439, 19.286], [8.973, 6.155, 15.368], [8.104, 2.846, 15.359], [6.187, 0.01, 13.595], [0.157, 8.339, 14.472], [7.06, 9.219, 17.22], [5.271, 0.922, 15.26], [0.6, 5.603, 19.006], [6.986, 0.99, 16.848], [8.028, 2.296, 18.953], [0.275, 9.741, 19.312]]}, "structure_after_r2SCAN": {"cell_angstrom": [10.5, 10.5, 30.0], "elements": "O O Si O O Si O Si Si O O O Si O O O O O O O O O O Si O O O O O Si Si O Si Si O O O O Si O O O O Si Si O Si Si Si O O Si Si O Si O O O Si O O O Si O Si O O Si O O O Si O O Hf O O O Hf O Hf O O O O O O Hf O O Hf O O O O O Hf O Hf O Hf O Hf O Hf Hf O Hf Hf Hf O Hf O O Hf O O Hf O Hf O Hf O O O O O O O O Hf Hf O Hf O O O O Hf O Hf O O O Mo Yb O O Mo O O Yb O Yb O O O Mo O O O O O O Mo Yb O O O O", "tags": "10111001000001111011110001100110010111100010001010000010110100100001101012122121121112211211112112221122221222212121212211221221111211122221121211111111111111111111111111", "positions_angstrom": [[6.872, 6.754, 11.062], [4.267, 9.809, 8.759], [2.198, 1.221, 11.766], [9.809, 3.352, 13.527], [0.678, 1.833, 11.808], [1.011, 0.326, 6.712], [6.202, 9.382, 6.839], [6.272, 9.304, 12.6], [4.406, 6.244, 7.181], [1.91, 1.123, 5.611], [3.037, 5.492, 7.572], [6.726, 3.792, 5.151], [10.164, 8.204, 6.599], [1.125, 6.434, 9.911], [5.929, 3.824, 16.929], [2.443, 10.282, 12.562], [9.081, 3.6, 11.121], [7.624, 4.59, 7.569], [2.542, 8.896, 10.395], [5.253, 2.924, 13.975], [3.16, 2.358, 12.428], [2.629, 0.961, 10.218], [8.337, 10.475, 7.83], [10.288, 6.881, 9.141], [7.386, 8.302, 8.878], [1.875, 3.963, 9.312], [7.374, 9.272, 11.351], [5.408, 3.419, 7.433], [9.9, 5.67, 8.135], [3.142, 8.902, 11.927], [6.613, 6.468, 12.652], [10.489, 1.35, 7.418], [3.357, 1.663, 6.137], [1.768, 5.074, 10.475], [8.288, 2.269, 6.498], [0.915, 4.476, 11.712], [3.211, 5.431, 11.1], [3.112, 4.74, 13.665], [7.737, 7.963, 10.413], [9.252, 4.658, 5.647], [2.946, 2.609, 7.418], [0.332, 9.541, 5.986], [4.754, 9.083, 11.964], [2.288, 4.052, 7.747], [7.985, 3.82, 6.179], [8.599, 2.178, 9.133], [7.841, 2.816, 10.378], [4.647, 9.438, 7.218], [2.775, 10.113, 9.312], [0.233, 6.815, 5.964], [1.908, 10.267, 7.936], [6.268, 4.406, 8.422], [8.918, 1.454, 7.736], [4.84, 5.424, 5.815], [3.655, 3.198, 13.727], [10.433, 8.205, 8.214], [2.823, 7.472, 12.708], [6.659, 3.842, 9.865], [7.622, 9.087, 7.493], [9.254, 7.347, 10.319], [4.16, 0.255, 6.365], [5.475, 5.844, 8.389], [10.396, 3.266, 12.026], [4.175, 7.852, 6.971], [10.364, 5.351, 6.603], [8.543, 8.26, 6.44], [1.026, 4.237, 6.746], [3.512, 5.969, 12.597], [5.072, 6.03, 12.805], [4.233, 2.712, 5.221], [7.186, 1.972, 11.547], [5.255, 3.833, 5.836], [7.824, 8.112, 20.771], [6.395, 0.98, 24.648], [6.477, 2.73, 20.619], [6.398, 4.479, 24.658], [1.144, 0.978, 24.649], [7.75, 4.364, 20.651], [2.439, 9.72, 24.28], [2.335, 2.338, 18.654], [6.756, 6.28, 20.541], [9.165, 2.727, 22.889], [5.409, 9.964, 18.843], [0.227, 7.938, 17.407], [7.778, 0.996, 20.944], [8.836, 7.979, 24.701], [6.443, 6.226, 22.696], [4.042, 4.559, 19.245], [5.29, 4.471, 21.101], [6.44, 9.729, 22.691], [1.336, 6.041, 20.628], [0.022, 1.021, 21.128], [3.015, 4.818, 17.594], [5.276, 8.051, 20.927], [6.444, 2.736, 22.694], [5.323, 6.085, 19.121], [9.228, 4.497, 19.254], [1.192, 6.224, 22.696], [2.442, 2.723, 24.282], [6.396, 7.98, 24.65], [6.622, 9.736, 20.59], [8.268, 6.256, 19.134], [7.691, 9.726, 24.275], [3.912, 9.722, 22.889], [-0.222, 0.977, 23.175], [7.692, 2.725, 24.279], [5.236, 0.918, 21.008], [7.692, 6.226, 24.282], [2.44, 6.221, 24.284], [-0.223, 7.976, 23.176], [3.585, 7.973, 24.706], [3.936, 0.925, 19.21], [3.59, 4.472, 24.708], [1.158, 0.726, 16.594], [5.026, 7.974, 23.179], [0.379, 7.931, 20.88], [3.914, 6.224, 22.896], [9.184, 1.008, 19.55], [1.144, 7.973, 24.652], [-0.219, 4.477, 23.179], [2.526, 1.086, 20.768], [1.386, 9.865, 20.596], [8.836, 0.974, 24.7], [9.163, 9.728, 22.883], [3.872, 1.108, 17.128], [3.584, 0.968, 24.702], [1.194, 2.733, 22.695], [2.826, 6.718, 19.543], [-0.011, 4.474, 21.062], [2.987, 9.484, 19.484], [4.341, 7.996, 18.854], [5.031, 4.476, 23.183], [3.096, 2.294, 15.02], [1.316, 2.694, 20.534], [4.972, 2.747, 19.232], [3.917, 2.726, 22.895], [1.19, 9.724, 22.692], [8.84, 4.474, 24.702], [5.026, 0.974, 23.176], [6.377, 7.935, 17.967], [1.892, 6.422, 17.391], [1.147, 4.476, 24.657], [8.819, 4.111, 17.283], [9.164, 6.226, 22.892], [7.336, 2.887, 16.955], [9.846, 4.44, 15.32], [7.474, 5.24, 13.196], [0.762, 6.153, 15.716], [9.917, 7.632, 15.726], [2.53, 4.326, 20.582], [7.972, 9.948, 18.851], [7.326, 3.194, 13.209], [5.554, 9.491, 15.995], [9.364, 8.112, 19.163], [6.708, 7.923, 13.408], [0.988, 3.38, 16.319], [3.356, 7.698, 17.202], [2.135, 2.085, 16.744], [8.381, 8.895, 16.41], [-0.209, 2.671, 19.196], [8.748, 6.364, 15.373], [7.99, 2.917, 15.28], [6.156, 0.067, 13.603], [-0.1, 8.507, 14.369], [6.832, 9.43, 17.168], [5.083, 0.985, 15.166], [0.4, 5.745, 18.867], [6.775, 1.088, 16.77], [7.736, 2.473, 18.853], [0.025, 10.017, 19.191]]}, "run_times": ["melt and quench of 2 cells with the learned potential PET-MAD, 64 runs (170 atoms): 2,215 to 4,688 s each on 4 vCPUs (AMD EPYC, Intel Xeon).", "r²SCAN relaxation in VASP, 128 runs (170 atoms): 1,305 to 7,396 s each on 16 vCPUs (AMD EPYC, Intel Xeon).", "HSE06 single point in VASP, 4 runs (170 atoms): 1,923 to 3,424 s each on 16 vCPUs (AMD EPYC, Intel Xeon)."]}